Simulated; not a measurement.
{"formula": "NiPt", "space_group": "I4_1/amd", "property": "surface energy and work function", "of": {"face": "(0 0 1)", "termination": "NiPt, with NiPt at 1.91 Å beneath it as cut"}, "method": {"name": "r²SCAN on a slab", "program": "dft", "known_error": "In our r²SCAN tests on four faces of Fe and Ni, work functions were 0.25 to 1.0 eV too low, and Fe's mean surface energy matched measurement; other magnets' are untested."}, "notes": ["The slab was started in the crystal's magnetic order, and no other was tried at the face.", "The surface stress is rough: in our test on one face of a metal, it went from 0.8 to 1.9 N/m with the mesh and the thickness.", "The moments are sizes, for each element's outermost atoms, however deep those lie. Each is within a sphere whose radius is about 0.4 of its atom's shortest bond, so a change in that bond at the face changes the value by that alone.", "The cut breaks 29.0 Ni–Pt (2.66 Å), 14.5 Ni–Ni (2.66 Å) and 14.5 Pt–Pt (2.66 Å) bonds per nm², for the two new faces together.", "The slab is bare and stoichiometric. A learned potential (PET-OMat) chose its cut and starting positions, from which r²SCAN relaxed it. A reconstruction may have been missed, and no other thickness was tried.", "The values leave out spin–orbit coupling.", "The remaining notes are on the crystal's structure and ground state.", "r²SCAN can give a metal moments that are too large, or that the real one lacks, and can choose the wrong order."], "caution": "The crystal's structure or ground state is in some doubt; see the notes after the results.", "structure": {"origin_choice": 2, "cell": {"a": 3.712, "c": 7.631}, "sites": [["Ni", "4a", 0, 0.75, 0.125], ["Pt", "4b", 0, 0.25, 0.375]], "relaxed_in": "r²SCAN", "starting_structure": "a calculated one from the Alexandria database", "slab": {"atoms": 12, "thickness_A": 11.4, "surface_cell": {"a": 3.71, "b": 3.71, "gamma": 90.0}}}, "values": {"surface_energy_J_per_m2": 2.22, "work_function_eV": 5.32, "tensile_surface_stress_averaged_over_directions_N_per_m": 2.5, "outer_atoms_move_out_from_slab_middle_A": {"Ni": -0.12, "Pt": -0.01}, "moment_within_spheres_of_topmost_atoms_μB": {"Pt": 0.43, "Ni": 1.02}, "their_moment_within_spheres_in_the_crystal_μB": {"Pt": 0.45, "Ni": 0.9}}, "ground_state": {"method": "r²SCAN", "program": "dft", "energy_above_hull_meV_per_atom": 39, "magnetic_order": "ferromagnetic"}, "notes_on_the_results": {"notes": ["The remaining notes are on the crystal's structure and ground state.", "The crystal lies 39 meV per atom above another structure of this formula, one from the Materials Project in space group P4/mmm."]}, "run_times": {"this_property": ["The learned potential PET-OMat, first guess at the structure, which DFT may not use (4 atoms): 8 s on 4 vCPUs (AMD EPYC).", "The learned potential PET-OMat, screening and relaxations of candidate slabs, 3 runs (at most 96 atoms): from 15 s (1 face) to 84 s (13 faces) on 16 vCPUs, summing to 2.0 min.", "r²SCAN relaxation in a fixed cell, 3 runs (spin-polarised, cell with vacuum): from 26 s (12 atoms, 100 k-points, 5 steps) to 47 s (16 atoms, 100 k-points, 5 steps) on 16 vCPUs, summing to 1.9 min.", "r²SCAN single point, 3 runs (spin-polarised, cell with vacuum): from 24 s (12 atoms, 225 k-points) to 63 s (20 atoms, 132 k-points) on 16 vCPUs (AMD EPYC), summing to 2.1 min.", "r²SCAN single point, 3 runs (4 atoms, spin-polarised): from 82 s (3,825 k-points) to 2.3 min (3,960 k-points) on 4 vCPUs (AMD EPYC), summing to 5.2 min.", "Together these used 2.0 vCPU-hours.", "These runs were for 3 cuts of its faces together."]}}